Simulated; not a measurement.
{"formula": "Zr3TaFe8", "space_group": "R3m", "property": "orbital make-up of the electronic states", "method": {"name": "r²SCAN, with Löwdin's projections of the states", "program": "our DFT code", "known_error": "In our tests on 61 crystals, our DFT code and VASP agreed within 0.05 eV on a centre and 1 point on a share nine times in ten, but another choice of orbitals often changes a share by 10 to 60% of itself, and typically moves a centre by 0.1 eV, or by 0.3 for an early metal's d and 0.7 for a metal's p."}, "notes": ["Our DFT code projects the states on free atoms' orbitals, made orthogonal by Löwdin's method, and our own script averages over energy, so counts and shares are approximate.", "A shell's centre is the mean energy of the middle 80% of its filled states, over all its element's atoms, and its marks are the means around their 10% and 90% points. Its count includes its share of the bonds, so a formally empty shell has one too.", "Energies are from the Fermi level, and states are counted down to −12 eV, or −17 for Zr 4d and Ta 5d. A shell may have gaps between its marks, so its centre is a mean and needn't be a level. Weight in a distant band can pull a mark far out, and the centre too.", "Densities of states are of both spins, and are converged to about 5%, except beside narrow peaks and in dips. Those at the Fermi level are averaged over about 0.1 eV, so beside a steep edge they take in its tail.", "The rest of the states lies in shells that aren't named, such as most elements' outer s, or in no orbital, as between the atoms. Most metals' empty p shells aren't projected on, so their neighbours' counts and shares take in part of that weight.", "These states are calculated without spin–orbit coupling, which would split Ta 5d.", "The remaining notes are on the crystal's structure and ground state.", "r²SCAN puts the magnetic metals Cr, Fe and Co too low in energy beside many of their compounds, so one that has been made can seem unstable, most of all where that element is among its competing phases.", "The magnetic orders were compared without spin–orbit coupling, which is strong on Ta, and can change which is lowest.", "r²SCAN can give a metal moments that are too large, or that the real one lacks, and can choose the wrong order."], "values": {"filled_shells": {"Zr 4d": {"electrons_per_atom": 3.2, "centre_eV": -2.45, "lower_mark_eV": -4.6, "upper_mark_eV": -0.8}, "Ta 5d": {"electrons_per_atom": 4.0, "centre_eV": -2.55, "lower_mark_eV": -4.6, "upper_mark_eV": -0.7}, "Fe 3d": {"electrons_per_atom": 6.7, "centre_eV": -2.64, "lower_mark_eV": -4.3, "upper_mark_eV": -1.1}}, "states_at_the_fermi_level_per_eV_per_atom": 0.62, "mean_states_per_eV_per_atom_in_ranges_from_the_fermi_level": {"−1.5 to 0 eV": 1.02, "−0.3 to 0 eV": 0.54, "0 to 0.3 eV": 0.73, "0 to 1.5 eV": 1.14}, "shares_at_the_fermi_level_percent": {"Fe 3d": 48, "Zr 4d": 22, "Ta 5d": 11, "the rest": 18}, "states_at_the_fermi_level_per_eV_per_atom_of_its_element": {"Zr 4d": 0.55, "Ta 5d": 0.84, "Fe 3d": 0.45}}, "structure": {"cell": {"a": 4.974, "c": 24.385}, "sites": [["Zr", "3a", 0, 0, 0], ["Zr", "3a", 0, 0, 0.1258], ["Zr", "3a", 0, 0, 0.502], ["Ta", "3a", 0, 0, 0.6261], ["Fe", "3a", 0, 0, 0.3132], ["Fe", "3a", 0, 0, 0.8135], ["Fe", "9b", 0.1672, 0.8328, 0.3956], ["Fe", "9b", 0.1665, 0.8335, 0.8979]], "relaxed_in": "r²SCAN", "starting_structure": "a calculated one from the Materials Project"}, "ground_state": {"method": "r²SCAN", "program": "our DFT code", "energy_above_hull_meV_per_atom": 16, "magnetic_order": "ferrimagnetic"}, "notes_on_the_results": {"notes": ["Within 1.5 eV of the Fermi level the density of states, per eV and atom and averaged over about 0.1 eV, is highest (1.96) at −1.25 eV. Within 1.5 eV of the Fermi level it is lowest (0.26) at −0.60 eV."]}, "run_times": {"this_property": ["Our DFT code, r²SCAN single point with density of states (12 atoms, 9×9×9 k-mesh, 16×16×16 k-mesh for the density of states, spin-polarised): 3.1 min on 16 vCPUs (AMD EPYC)."]}}